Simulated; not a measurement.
{"formula": "ZrZn2", "space_group": "Fd-3m", "property": "the elastic constants, and the bulk, shear and Young's moduli, in HSE06+D3", "method": {"name": "small strains in HSE06, starting from the crystal as relaxed in HSE06+D3", "program": "dft", "run_in": "HSE06+D3", "in_general": "The crystal is relaxed in HSE06, with D3 dispersion if its ground state is in HSE06+D3 or has layers, chains or molecules, and strained slightly along each independent direction, in its magnetic order. Each cell's atoms are relaxed on a coarse k-mesh, and r²SCAN's change of stress on a fine one corrects for that, except in magnetic, correlated or nearly gapless insulators. The moduli are Hill's means at 0 K. The DFT code relaxes the crystal and each strained cell's atoms, and gives the stresses. Our own scripts combine them and fit the constants.", "caveats": ["Those differ slightly, which adds to the error of any difference between the runs, and can by itself fail a check."]}, "caution": "Some of these results are doubtful; see the notes after them.", "structure": {"origin_choice": 2, "cell": {"a": 7.263}, "sites": [["Zr", "8a", 0.125, 0.125, 0.125], ["Zn", "16d", 0.5, 0.5, 0.5]], "relaxed_in": "HSE06+D3", "starting_structure": "a measured one from the Crystallography Open Database"}, "values": {"bulk_modulus_in_HSE06+D3_in_GPa": 121, "shear_modulus_in_HSE06+D3_in_GPa": 85, "Young's_modulus_in_HSE06+D3_in_GPa": 207}, "notes_on_the_results": {"notes": ["The DFT code strained the relaxed crystal in HSE06+D3. Its largest moment is 0.67 μB. Its stresses are corrected for a coarse k-mesh by runs of r²SCAN+rVV10. r²SCAN has next to no gap there, so that correction is rough. HSE06 is poor for d metals. In a magnetic alloy or element, HSE06+D3 has several states of the d orbitals, and one of lower symmetry may lie below this one. In our tests in HSE06 one did in four of eight such metals, by 0.04 to 0.21 eV per atom.", "Elastic constants in GPa (atoms relaxed under strains of about 2%): C₁₁ = 227, C₁₂ = 67.8, C₄₄ = 88.9.", "A polycrystal, by Hill's mean: bulk modulus 121 GPa, shear modulus 85.1 GPa, Young's modulus 207 GPa, Poisson's ratio 0.21.", "With 216 k-points on the coarse mesh in place of 125, the bulk and shear moduli are 121 and 85.5 GPa, and single strains' stiffnesses move by up to 1%.", "Held at the hybrid's lattice and not its own, and with its atoms relaxed, r²SCAN+rVV10 gives a bulk modulus of 130 GPa and a shear modulus of 81.0 GPa."], "on_the_method": {"caveats": ["The DFT code strained the relaxed crystal in HSE06+D3. Its largest moment is 0.67 μB. Its stresses are corrected for a coarse k-mesh by runs of r²SCAN+rVV10.", "With 216 k-points on the coarse mesh in place of 125, the bulk and shear moduli are 121 and 85.5 GPa, and single strains' stiffnesses move by up to 1%.", "r²SCAN has next to no gap there, so that correction is rough. HSE06 is poor for d metals. In a magnetic alloy or element, HSE06+D3 has several states of the d orbitals, and one of lower symmetry may lie below this one. In our tests in HSE06 one did in four of eight such metals, by 0.04 to 0.21 eV per atom."]}}, "run_times": {"this_calculation": ["r²SCAN+rVV10 relaxation in a fixed cell for the elastic constants, 3 runs (6 atoms, 13×13×13 k-mesh, spin-polarised): from 19 s (1 step) to 55 s (3 steps) on 16 vCPUs, summing to 2.0 min.", "HSE06+D3 relaxation in a fixed cell for the elastic constants, 3 runs (6 atoms, 5×5×5 k-mesh, spin-polarised): from 45 s (1 step) to 2.2 min (3 steps) on 16 vCPUs, summing to 4.3 min.", "r²SCAN+rVV10 single point for the elastic constants, 5 runs (6 atoms, spin-polarised): from 5 s (5×5×5 k-mesh) to 8 s (6×6×6 k-mesh) on 4 vCPUs (AMD EPYC), summing to 34 s.", "r²SCAN+rVV10 single point for the elastic constants (6 atoms, 13×13×13 k-mesh, spin-polarised): 26 s on 4 vCPUs (AMD EPYC).", "r²SCAN+rVV10 single point for the elastic constants, 2 runs (6 atoms, 13×13×13 k-mesh, spin-polarised): 23 to 48 s each on 16 vCPUs.", "HSE06+D3 single point for the elastic constants, 2 runs (6 atoms, 6×6×6 k-mesh, spin-polarised): 57 to 81 s each on 16 vCPUs.", "Together these used 2.7 vCPU-hours."]}}